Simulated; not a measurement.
{"formula": "Mg(VO)4(PO4)4", "space_group": "P1", "property": "magnetic ground state among collinear orders", "method": {"name": "r²SCAN+U (U = 1 eV on V)", "program": "dft", "known_error": "On oxides and halides with a U in our tests, it told rightly whether a magnet has a net moment or is an antiferromagnet in 158 of 184, missed measured ordered moments by 0.3 μB on average, and gave an order to 10 of 11 that really have none. Its competing phases and elements may have used any of our builds. Put on one zero, their energies agreed within 0.13 meV per atom in nine of ten, but about one magnetic run in fifty ended in another state."}, "notes": ["The moments are spins alone, and a site's is that within a sphere whose radius is about 0.4 of its atom's shortest bond.", "A label such as V1 counts that element's sites, in the structure's order.", "A U can give moments to a compound with one d electron that really has none, as it does the metal SrVO₃, and VO₂, whose ions really pair."], "caution": "Some of these results are doubtful; see the notes after them.", "values": {"magnetic_order": "ferromagnetic", "kind_of_order_is_decided_in_this_method": false, "net_moment_μB_per_formula_unit": 2.0, "magnetisation_T": 0.07, "site_moments_μB": {"V1": 0.73, "V2": 0.74, "O4": -0.09, "O5": -0.11}, "list_of_orders": [{"order": "parallel spins", "energy_meV_per_magnetic_atom": 0}, {"order": "spins opposed in none of the V1–V2 pairs at 3.40 Å, none of the V1–V1 pairs at 5.13 Å, none of the V1–V2 pairs at 5.31 Å and all at 7.28 Å", "energy_meV_per_magnetic_atom": 0.0}, {"order": "spins opposed in none of the V1–V2 pairs at 3.40 Å, none of the V1–V1 pairs at 5.13 Å, all of the V1–V2 pairs at 5.31 Å and all at 7.28 Å", "energy_meV_per_magnetic_atom": 0.1}, {"order": "spins opposed in all of the V1–V2 pairs at 3.40 Å, all of the V1–V1 pairs at 5.13 Å, none of the V1–V2 pairs at 5.31 Å and all at 7.28 Å", "energy_meV_per_magnetic_atom": 1.0}]}, "structure": {"cell": {"a": 5.126, "b": 7.307, "c": 10.164, "alpha": 68.33, "beta": 78.78, "gamma": 69.69}, "sites": [["Mg", "1a", -0.0776, 0.0464, -0.0059], ["V", "1a", 0.2203, 0.5433, 0.1799], ["V", "1a", 0.2727, 0.3109, 0.9368], ["V", "1a", 0.3454, 0.0789, 0.6661], ["V", "1a", 0.8104, 0.7857, 0.4414], ["P", "1a", 0.5441, 0.858, 0.1683], ["P", "1a", 0.6922, 0.3714, 0.6622], ["P", "1a", 0.8605, 0.2553, 0.2349], ["P", "1a", 0.9611, 0.7848, 0.7329], ["O", "1a", 0.0525, 0.625, 0.3803], ["O", "1a", 0.1486, 0.8796, 0.7726], ["O", "1a", 0.0761, 0.3126, 0.2832], ["O", "1a", 0.2247, 0.1504, 0.868], ["O", "1a", 0.3118, 0.4974, 0.0292], ["O", "1a", 0.3073, 0.8091, 0.1296], ["O", "1a", 0.4473, 1.0139, 0.528], ["O", "1a", 0.4894, 0.3078, 0.608], ["O", "1a", 0.5298, 0.8176, 0.328], ["O", "1a", 0.5188, 0.0883, 0.0844], ["O", "1a", 0.6429, 0.3087, 0.8262], ["O", "1a", 0.5716, 0.3957, 0.2601], ["O", "1a", 0.6562, 0.9043, 0.7699], ["O", "1a", 0.6445, 0.6051, 0.5946], ["O", "1a", 0.841, 0.7527, 0.113], ["O", "1a", 0.8739, 0.0272, 0.3171], ["O", "1a", 0.9977, 0.8111, 0.5742], ["O", "1a", 0.9928, 0.2633, 0.6188], ["O", "1a", 0.9371, 0.2641, 0.0774], ["O", "1a", 1.0258, 0.5586, 0.8194]], "relaxed_in": "r²SCAN+U (U = 1 eV on V)", "starting_structure": "a calculated one from the Materials Project"}, "ground_state": {"method": "r²SCAN+U", "program": "dft", "energy_above_hull_meV_per_atom": 34}, "notes_on_the_results": {"notes": ["By their coarse meshes of k-points, the list's energies can be several meV off.", "The crystal's relaxation moved far from the starting structure.", "The magnetic order is undecided, since the lowest states are too close to rank with confidence. One of them has opposed spins and no net moment, and the values are for another.", "This is the lowest state found from 17 collinear starts. The list's distances and energies, per magnetic atom, are from rougher runs with fewer k-points, on the structure relaxed from parallel spins. With the full k-points, and relaxed only where that promised a gain, the best other state lies within 0.1 meV per magnetic atom of it. In the rougher runs, an opposed order at +1.1 meV per magnetic atom has a gap in r²SCAN+U that is 0.15 eV wider than parallel spins'. The list leaves out further states, from +0.1 up. The atoms that count as magnetic here are half of the V.", "The electrons with a U may settle in several states, and this is the lowest that a search found in this cell."]}}